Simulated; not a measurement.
{"formula": "Sc2S3", "space_group": "C2/m", "property": "point defect", "of": {"defect": "S vacancy", "site": ["S", "4i", 0.2622, 0, 0.7556]}, "method": {"name": "DD-RSH-CAM supercell at one k-point, with the atoms held where r²SCAN left them after a search in PBEsol, and corrected for its size", "program": "VASP 6.6.1, with our DFT code for the band gap and the permittivities, and pydefect 0.10.1 for the correction", "known_error": "Seven anion vacancies' levels were 0.2 eV from measured ones on average."}, "notes": ["A shallow level's depth isn't the hybrid's own, since the model takes its mass and permittivity from the study in r²SCAN.", "The remaining notes are on the crystal's structure and ground state.", "The gap in r²SCAN is typically 20 to 30% too narrow, by our tests."], "caution": "Some of these results are doubtful; see the notes after them.", "structure": {"cell": {"a": 6.404, "b": 11.076, "c": 6.37, "beta": 109.55}, "sites": [["Sc", "2a", 0, 0, 0], ["Sc", "2d", 0, 0.5, 0.5], ["Sc", "4g", 0, 0.3328, 0], ["S", "4i", 0.2622, 0, 0.7556], ["S", "8j", 0.2487, 0.338, 0.7595]], "relaxed_in": "r²SCAN", "starting_structure": "a calculated one from the Materials Project"}, "values": {"host_band_gap_eV": 2.29, "stable_charges": [2, 1, 0], "further_charges_may_be_stable": true, "transition_levels": [{"charges": "+2/+1", "above_valence_band_eV": 2.23, "below_conduction_band_eV": 0.06, "kind": "shallow donor"}, {"charges": "+1/0", "above_valence_band_eV": 2.27, "below_conduction_band_eV": 0.01, "kind": "shallow donor"}]}, "ground_state": {"method": "r²SCAN", "program": "our DFT code", "energy_above_hull_meV_per_atom": 0, "magnetic_order": "none"}, "notes_on_the_results": {"notes": ["Charges from +2 to 0 were calculated, in a supercell of 50 atoms whose images lie 10.4 Å apart. There, at one mean-value k-point, away from Γ, VASP relaxed six defect structures with PBEsol, and then, with r²SCAN, the best at each charge that the defect held. A relaxation stops, often at its first step in the second functional, once it is predicted to gain under 4 meV more in the first or 8 meV in the second, and that gain is counted. One that runs out of steps may have up to 50 meV left. The size correction (after Kumagai and Oba) uses a static permittivity of 20 to 22 by axis. Of two sites it is on the one that is lowest at a charge of +2, by 0.19 eV in PBEsol. Its other charges were started only there, and on another site its levels may differ.", "VASP then ran DD-RSH-CAM on two of the defect's structures and on the perfect cell, with the atoms held. Those are the states that were stable in r²SCAN or might become so, and the hybrid hasn't tested any other charge. The valence-band top is the perfect cell's highest level, moved by r²SCAN's step from its k-point to the true top, and the gap of 2.3 eV is DD-RSH-CAM's by our DFT code. DD-RSH-CAM's share of exact exchange falls from 100% at short range to 14% at long range, which is the inverse of the crystal's electronic permittivity, and is half way between at 0.4 Å.", "As the Fermi level rises through the gap, the defect's charge goes from +2 to +1, then 0. (+2/+1) is shallow: no deeper state of its electron was found, and a hydrogen-like model with a calculated band mass of 0.47 free-electron masses binds it by roughly 0.06 eV. (+1/0) is shallow: no deeper state of its electron was found, and a hydrogen-like model with a calculated band mass of 0.47 free-electron masses binds it by roughly 0.015 eV. No negative state was found to be stable in the gap.", "Counting from the valence-band top, the study from r²SCAN's energies, in HSE06's gap of 1.9 eV, has (+2/+1) shallow, about 0.06 eV from the conduction-band bottom by a hydrogen-like model; (+1/0) shallow, about 0.015 eV from the conduction-band bottom by a hydrogen-like model.", "At a charge of +2, its 4 nearest Sc (at first 2.57 to 2.64 Å away) move about 0.25 Å outwards.", "In DD-RSH-CAM some of the charge is in a band at a charge of +1, so that state is left out.", "No run was made at a negative charge, since the search stops where PBEsol shows no level of the defect's own for more electrons, so such a state isn't ruled out.", "These further numbers aren't settled. A state at a charge of +1 isn't counted, since some of the charge is in a band. If it is counted, then by DD-RSH-CAM's own states, at +2 and +1, (+2/+1) lies 0.14 eV below the conduction-band bottom. The energy of so spread an electron depends on the cell. At its one k-point, the perfect crystal's lowest empty level lies 0.38 eV above the conduction-band bottom, and the electron gains up to 0.25 eV by exchange with itself.", "Another form of this crystal is 4 meV per atom lower, so this one may be unstable to a distortion that this supercell can't hold."]}, "run_times": {"this_property": ["Our DFT code, r²SCAN DFPT permittivity and Born charges with their ground state (10 atoms, 80 k-points, further k-points of its own for the field's response): 30 s on 16 vCPUs (AMD EPYC).", "Our DFT code, RPA@r²SCAN dielectric matrix at one q-point with its ground state (10 atoms, 3 k-points, 888 empty bands, 150 eV screening cutoff): 13 s on 16 vCPUs (AMD EPYC).", "Our DFT code, DD-RSH-CAM single point (10 atoms, 80 k-points): 81 s on 16 vCPUs (AMD EPYC).", "Our DFT code, DD-RSH-CAM's screened stand-in single point with band energies (10 atoms, 80 k-points, bands at 2 k-points): 1.9 min on 16 vCPUs (AMD EPYC).", "Our DFT code, r²SCAN single point (10 atoms, 36 k-points): 8 s on 4 vCPUs (AMD EPYC).", "Our DFT code, HSE06 single point with band energies (10 atoms, 80 k-points, bands at 2 k-points): 86 s on 16 vCPUs (AMD EPYC).", "Our DFT code, r²SCAN single point with band energies (10 atoms, 100 k-points, bands at 4 k-points): 8 s on 4 vCPUs (AMD EPYC).", "Our DFT code, r²SCAN DFPT Γ-point phonons, permittivity and Born charges with their ground state (10 atoms, 80 k-points, further k-points of its own for the field's response): 44 s on 16 vCPUs (AMD EPYC).", "pydefect, finite-size charge corrections, 7 runs: 2 to 4 s each on 4 vCPUs, summing to 19 s.", "Its runs, timed or not, include those on the perfect crystal, and the semilocal search for the defect's structures."]}}